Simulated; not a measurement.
{"formula": "Mg2ZnO3", "space_group": "P-3m1", "property": "point defect", "of": {"defect": "interstitial Mg"}, "method": {"name": "DD-RSH-CAM supercell at one k-point, with the atoms held where r²SCAN left them after a search in PBEsol, and corrected for its size", "program": "VASP 6.6.1, with our DFT code for the band gap and the permittivities, and pydefect 0.10.1 for the correction", "known_error": "This sort of defect wasn't checked systematically, but donors' levels deeper than 0.1 eV were 0.4 eV from measured ones on average, and anion vacancies' 0.2 eV."}, "notes": ["Charges from +2 to 0 were calculated, in a supercell of 96 atoms whose images lie 10.4 Å apart. There, at one mean-value k-point, away from Γ, VASP relaxed seven defect structures with PBEsol, and then, with r²SCAN, the best at each charge that the defect held. A relaxation stops, often at its first step in the second functional, once it is predicted to gain under 4 meV more in the first or 8 meV in the second, and that gain is counted. One that runs out of steps may have up to 50 meV left. The size correction (after Kumagai and Oba) uses a static permittivity of 12.3 to 14.2 by axis.", "Only its likeliest places were calculated, so a lower one may have been missed.", "The remaining notes are on the crystal's structure and ground state.", "The gap in r²SCAN is typically 20 to 30% too narrow, by our tests."], "caution": "Some of these results are doubtful; see the notes after them.", "structure": {"cell": {"a": 2.991, "c": 7.307}, "sites": [["Mg", "2d", "1/3", "2/3", 0.3341], ["Zn", "1a", 0, 0, 0], ["O", "1b", 0, 0, 0.5], ["O", "2d", "1/3", "2/3", 0.8283]], "relaxed_in": "r²SCAN", "starting_structure": "a calculated one from the Materials Project"}, "values": {"stable_charges": null, "transition_levels": null}, "ground_state": {"method": "r²SCAN", "program": "our DFT code", "energy_above_hull_meV_per_atom": 34, "magnetic_order": "none"}, "notes_on_the_results": {"notes": ["VASP then ran DD-RSH-CAM on three of the defect's structures and on the perfect cell, with the atoms held. Those are the states that were stable in r²SCAN or might become so, and the hybrid hasn't tested any other charge. The valence-band top is the perfect cell's highest level, moved by r²SCAN's step from its k-point to the true top, and the gap of 6.7 eV is DD-RSH-CAM's by our DFT code. DD-RSH-CAM's share of exact exchange falls from 100% at short range to 29% at long range, which is the inverse of the crystal's electronic permittivity, and is half way between at 0.3 Å.", "Its levels in DD-RSH-CAM aren't settled, since at a charge of 0 a carrier has a wide orbital, which in so small a cell gains up to 0.5 eV too much by exchange with itself.", "Counting from the valence-band top, the study from r²SCAN's energies, in HSE06's gap of 5.0 eV, has (+2/+1) at 4.82 eV; (+1/0) not settled. That puts (+2/+1) 0.14 eV below HSE06's conduction-band bottom.", "These further numbers aren't settled. By DD-RSH-CAM's own states, at +2, +1 and 0, (+2/+1) lies 0.68 eV below the conduction-band bottom, and (+1/0) lies 0.34 eV below the conduction-band bottom. The energy of so spread an electron depends on the cell. At its one k-point, the perfect crystal's lowest empty level lies 0.68 eV above the conduction-band bottom, and the electron gains up to 0.53 eV by exchange with itself.", "The remaining notes are on the crystal's structure and ground state.", "Learned potentials relaxed some other structures of this formula and put them higher, and DFT didn't calculate them, so one may still be lower."]}, "run_times": {"this_property": ["Our DFT code, r²SCAN DFPT permittivity and Born charges with their ground state (6 atoms, 243 k-points, further k-points of its own for the field's response): 9 s on 4 vCPUs (AMD EPYC).", "Our DFT code, RPA@r²SCAN dielectric matrix at one q-point with its ground state (6 atoms, 9 k-points, 508 empty bands, 150 eV screening cutoff): 5 s on 4 vCPUs (AMD EPYC).", "Our DFT code, DD-RSH-CAM single point (6 atoms, 147 k-points): 8 s on 16 vCPUs (Intel Xeon).", "Our DFT code, DD-RSH-CAM's screened stand-in single point with band energies (6 atoms, 147 k-points, bands at 3 k-points): 26 s on 16 vCPUs (AMD EPYC).", "Our DFT code, r²SCAN single point (6 atoms, 243 k-points): 3 s on 4 vCPUs (AMD EPYC 9R45).", "Our DFT code, HSE06 single point with band energies (6 atoms, 147 k-points, bands at 3 k-points): 15 s on 16 vCPUs (AMD EPYC).", "Our DFT code, r²SCAN single point with band energies (6 atoms, 400 k-points, bands at 4 k-points): 3 s on 4 vCPUs (AMD EPYC 9R45).", "Our DFT code, r²SCAN DFPT Γ-point phonons, permittivity and Born charges with their ground state (6 atoms, 243 k-points, further k-points of its own for the field's response): 12 s on 4 vCPUs (AMD EPYC 9R45).", "pydefect, finite-size charge corrections, 13 runs: 2 to 6 s each on 4 vCPUs, summing to 37 s.", "Its runs, timed or not, include those on the perfect crystal, and the semilocal search for the defect's structures."]}}